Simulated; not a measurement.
{"material": "amorphous SiO₂/largely crystalline HfO₂ with an oxide layer of 50% In and 50% Sr", "family": "dipole layers between amorphous silica and largely crystalline hafnia", "design": {"dopant": "Sr", "codopant": "In", "share": 50}, "added_cations_1e14_per_cm2": {"In": 3.63, "Sr": 3.63}, "method": "Learned potentials made this structure. NEP89 quenched the two films, and PET-MAD relaxed them, and then, with every mass set to 25 u, melted the middle of the stack at 5000 K, held it at 3200 K for 4.5 ps, cooled it to 1400 K in 9 ps and then to 100 K, and relaxed it. r²SCAN at 500 eV (PAW, Γ point, dipole correction) then relaxed it for up to 12 steps, towards 0.12 eV/Å. Atoms tagged 0 stayed where the potentials put them, and those tagged 2 moved as one body. The undoped stacks' and crystalline oxides' values were calculated beforehand in the DFT code, with the same PAW files. A threshold shift is the vacuum step of a blank, which is the same stack with a layer of HfO₂, less this stack's.", "check_against_measurements": "This method missed its check: for six elements, differences between mean shifts were 0.32 V off, where 0.25 was allowed and predicting no change gives 0.44. That supports a large change's direction, and not its size. The other quantities are unchecked. No measured shift was compared for In. Measured with Sr alone, in other stacks: the most negative of five caps of unknown dose (Kirsch et al., Applied Physics Letters, 2008), whose shifts were 0.25 to 0.6 V in size (Sivasubramani et al., VLSI Symposium 2007).", "limits": "There is no silicon channel, gate metal or fixed charge, and the layer was put at the interface by hand. The potentials have no explicit long-range electrostatics. PET-MAD's energies favour large dipoles more than r²SCAN's do, so it probably exaggerates differences between layers. The slab's free faces can set its gap. The melt's height is fixed by an assumed volume for each oxide, which the added thickness mostly repeats.", "note": "This is one small glass. Its step scatters from glass to glass by 0.6 to 1.2 V, depending on the layer, so only the mean of many is a prediction. A state's shares are as the DFT code divides it among the atoms, and another division would give other shares.", "zero_of_the_shifts": "The blank only adds HfO₂ to HfO₂, which should shift nothing, yet its vacuum step lies 0.26 ± 0.05 V from that of the stack with no layer, for an unknown cause. So the zero of these shifts is unsure by about that much, and those from the blank were mostly more negative than the measured ones.", "threshold_shift_of_all_cells_V": {"mean": -0.814, "standard_error": 0.07, "cells": 127, "mean_from_the_stack_with_no_layer": -0.549}, "r2SCAN": {"vacuum_step_hafnia_less_silica_eV": -0.702, "slab_gap_eV": 3.328, "highest_filled_state_shares": {"O": 0.95, "Si": 0.01, "Hf": 0.03, "In": 0.01, "Sr": 0.01}, "lowest_empty_state_shares": {"O": 0.57, "Si": 0.01, "Hf": 0.1, "In": 0.28, "Sr": 0.03}, "threshold_shift_V": -0.973, "largest_force_left_eV_per_angstrom": 0.929, "dopants": {"In": {"effective_coordination_number": 4.05, "oxygen_bond_angstrom": 2.067, "share_of_its_oxygens_on_Si": 0.13, "share_of_its_oxygens_on_Hf": 0.87}, "Sr": {"effective_coordination_number": 5.95, "oxygen_bond_angstrom": 2.587, "share_of_its_oxygens_on_Si": 0.48, "share_of_its_oxygens_on_Hf": 0.64}}, "Si_O_Si_bridges": 44, "oxygens_on_one_Si": 8, "O_O_bonds": 0}, "structure_from_the_learned_potentials": {"cell_angstrom": [10.5, 10.5, 29.0], "elements": "O O O Si O O O Si Si Si O O O O Si O O O O O O O O O O Si Si O O O Si Si O Si O O Si O O O Si Si Si O Si O O Si O O O O O O O O Si O Si O O Si Si O Si O Si Si O Si O O O Hf O O Hf O O Hf O O O Hf O O Hf Hf Hf O O Hf Hf O O O Hf Hf O O O O O O O Hf O Hf Hf Hf O O O O O O O Hf O O Hf O O Hf O Hf O O O Hf Hf O Hf O O O O O O O O Hf Hf O In O O O Sr O In In In Sr Sr O O O O Sr O O", "tags": "100111011010110110000010100110101110001000001010011100100010110000110111221221111112122221112211212222122111121212221111221121111111212112222121111111111111111111", "positions_angstrom": [[6.973, 9.495, 12.254], [8.244, 7.063, 5.116], [1.873, 1.411, 6.935], [4.442, 4.784, 11.922], [3.341, 5.862, 12.452], [2.376, 6.231, 10.098], [1.326, 9.439, 7.204], [7.187, 5.448, 11.066], [9.792, 2.581, 9.573], [7.905, 9.722, 8.412], [8.404, 1.86, 10.018], [9.821, 8.393, 6.394], [8.841, 5.836, 14.522], [0.49, 1.929, 13.41], [4.308, 3.884, 6.325], [2.295, 0.582, 11.82], [6.05, 3.049, 9.538], [9.495, 9.501, 8.741], [7.973, 9.884, 5.201], [5.726, 4.216, 5.601], [7.394, 2.097, 5.468], [3.8, 10.243, 7.43], [10.332, 10.261, 11.93], [7.485, 3.846, 7.518], [7.524, 5.774, 9.506], [7.238, 3.66, 5.905], [0.405, 1.994, 6.685], [0.331, 2.291, 10.81], [5.618, 5.674, 11.227], [1.698, 5.361, 7.671], [7.482, 9.784, 13.784], [2.68, 9.256, 8.052], [3.889, 3.837, 10.688], [2.962, 9.783, 11.099], [6.89, 9.847, 9.674], [7.784, 0.582, 7.531], [1.443, 4.853, 6.141], [3.001, 4.612, 5.63], [6.262, 6.471, 14.162], [8.394, 4.509, 5.126], [8.338, 4.94, 8.376], [3.43, 1.327, 7.325], [1.965, 6.646, 8.61], [0.536, 7.417, 8.668], [7.766, 6.767, 13.737], [4.382, 4.26, 7.928], [9.441, 4.173, 9.38], [0.031, 8.687, 7.797], [7.431, 8.528, 7.373], [2.424, 9.712, 9.577], [4.594, 9.895, 11.116], [8.236, 8.319, 14.049], [0.649, 3.451, 6.048], [0.347, 5.81, 5.338], [6.329, 1.351, 11.484], [4.195, 2.248, 6.238], [9.213, 5.822, 5.653], [9.158, 5.789, 7.28], [7.076, 2.508, 10.639], [9.852, 1.128, 5.804], [6.161, 10.056, 14.683], [0.686, 1.07, 11.994], [8.248, 0.815, 5.977], [3.086, 7.684, 7.992], [8.273, 8.459, 5.958], [10.147, 2.132, 8.08], [2.194, 6.712, 11.644], [4.477, 3.301, 9.258], [3.798, 1.894, 8.797], [6.181, 10.243, 11.087], [2.508, 8.338, 11.773], [8.032, 6.336, 12.134], [9.226, 0.993, 21.608], [5.303, 9.83, 22.309], [5.037, 6.02, 19.886], [4.029, 2.687, 23.506], [5.502, 6.151, 21.996], [4.272, 9.69, 17.159], [9.527, 7.859, 21.137], [3.277, 5.146, 19.651], [2.917, 4.45, 15.698], [10.097, 5.773, 19.897], [4.283, 6.954, 16.011], [2.922, 7.713, 23.253], [8.49, 7.966, 17.858], [1.134, 4.363, 21.813], [5.396, 2.617, 21.966], [7.856, 0.951, 23.144], [0.465, 6.36, 21.796], [8.176, 2.915, 18.67], [1.701, 9.899, 20.104], [8.489, 0.932, 19.141], [2.682, 4.366, 23.116], [3.483, 9.668, 23.701], [9.087, 3.777, 21.268], [7.201, 7.015, 20.9], [0.064, 2.562, 22.073], [4.95, 0.634, 18.765], [6.101, 8.099, 22.798], [6.951, 5.938, 23.493], [3.888, 4.27, 21.47], [6.416, 4.336, 21.589], [1.453, 9.439, 17.593], [8.816, 9.472, 23.106], [1.228, 8.308, 22.343], [3.238, 2.655, 16.741], [7.416, 5.435, 18.364], [10.128, 1.386, 15.25], [9.983, 3.901, 19.188], [8.077, 7.572, 22.668], [9.627, 0.778, 17.46], [9.225, 2.62, 23.626], [0.241, 2.147, 19.804], [1.551, 2.696, 23.678], [1.652, 6.122, 23.557], [1.206, 0.704, 22.138], [4.158, 4.196, 18.043], [8.503, 6.793, 19.423], [0.98, 7.219, 16.198], [2.069, 6.539, 20.527], [10.313, 9.801, 21.544], [3.956, 7.74, 21.594], [9.806, 9.999, 19.596], [4.8, 5.346, 15.03], [6.24, 0.008, 23.884], [6.088, 3.697, 18.388], [6.883, 0.009, 18.648], [3.985, 1.82, 15.125], [4.687, 9.404, 19.866], [2.9, 8.386, 19.958], [1.128, 0.689, 18.533], [1.31, 1.91, 16.546], [7.988, 4.264, 22.991], [3.114, 7.191, 18.344], [6.519, 0.889, 21.579], [8.85, 2.987, 15.196], [1.597, 4.306, 18.665], [6.75, 2.703, 23.474], [9.381, 5.996, 23.004], [3.906, 0.891, 21.63], [4.107, 5.979, 23.515], [2.751, 8.232, 16.514], [2.781, 1.087, 23.277], [2.709, 9.051, 14.696], [1.4, 5.34, 16.862], [3.032, 1.425, 18.453], [5.473, 2.062, 17.277], [8.364, 0.589, 14.106], [10.038, 4.313, 12.821], [6.198, 4.397, 16.129], [8.292, 4.739, 16.208], [4.206, 10.319, 15.085], [10.015, 8.913, 16.977], [0.447, 8.553, 13.465], [5.699, 7.752, 18.036], [7.548, 3.856, 11.498], [0.794, 6.359, 12.302], [5.466, 2.431, 19.818], [10.394, 9.927, 15.289], [6.492, 2.16, 14.752], [9.975, 4.714, 17.304], [4.939, 4.104, 13.299]]}, "structure_after_r2SCAN": {"cell_angstrom": [10.5, 10.5, 29.0], "elements": "O O O Si O O O Si Si Si O O O O Si O O O O O O O O O O Si Si O O O Si Si O Si O O Si O O O Si Si Si O Si O O Si O O O O O O O O Si O Si O O Si Si O Si O Si Si O Si O O O Hf O O Hf O O Hf O O O Hf O O Hf Hf Hf O O Hf Hf O O O Hf Hf O O O O O O O Hf O Hf Hf Hf O O O O O O O Hf O O Hf O O Hf O Hf O O O Hf Hf O Hf O O O O O O O O Hf Hf O In O O O Sr O In In In Sr Sr O O O O Sr O O", "tags": "100111011010110110000010100110101110001000001010011100100010110000110111221221111112122221112211212222122111121212221111221121111111212112222121111111111111111111", "positions_angstrom": [[6.89, 9.386, 12.126], [8.244, 7.063, 5.116], [1.873, 1.411, 6.935], [4.365, 4.716, 11.829], [3.326, 5.824, 12.453], [2.396, 6.189, 10.076], [1.326, 9.439, 7.204], [7.094, 5.462, 10.995], [9.788, 2.609, 9.556], [7.905, 9.722, 8.412], [8.399, 1.9, 10.02], [9.821, 8.393, 6.394], [8.608, 5.803, 14.38], [0.282, 1.872, 13.265], [4.308, 3.884, 6.325], [2.219, 0.525, 11.837], [6.022, 3.06, 9.55], [9.495, 9.501, 8.741], [7.973, 9.884, 5.201], [5.726, 4.216, 5.601], [7.394, 2.097, 5.468], [3.8, 10.243, 7.43], [10.223, 10.316, 11.597], [7.485, 3.846, 7.518], [7.488, 5.791, 9.453], [7.238, 3.66, 5.905], [0.405, 1.994, 6.685], [0.38, 2.335, 10.728], [5.511, 5.606, 11.092], [1.698, 5.361, 7.671], [7.107, 9.677, 13.712], [2.68, 9.256, 8.052], [3.759, 3.8, 10.618], [2.896, 9.758, 11.07], [6.836, 9.862, 9.614], [7.784, 0.582, 7.531], [1.443, 4.853, 6.141], [3.001, 4.612, 5.63], [6.001, 6.33, 13.982], [8.394, 4.509, 5.126], [8.338, 4.94, 8.376], [3.43, 1.327, 7.325], [1.965, 6.646, 8.61], [0.536, 7.417, 8.668], [7.498, 6.71, 13.643], [4.382, 4.26, 7.928], [9.438, 4.197, 9.37], [0.031, 8.687, 7.797], [7.431, 8.528, 7.373], [2.37, 9.747, 9.548], [4.524, 9.914, 11.065], [7.867, 8.253, 14.098], [0.649, 3.451, 6.048], [0.347, 5.81, 5.338], [6.313, 1.328, 11.451], [4.195, 2.248, 6.238], [9.213, 5.822, 5.653], [9.158, 5.789, 7.28], [7.059, 2.518, 10.641], [9.852, 1.128, 5.804], [5.68, 9.942, 14.382], [0.613, 1.072, 11.868], [8.248, 0.815, 5.977], [3.086, 7.684, 7.992], [8.273, 8.459, 5.958], [10.147, 2.132, 8.08], [2.172, 6.661, 11.621], [4.455, 3.298, 9.242], [3.798, 1.894, 8.797], [6.115, 10.234, 11.019], [2.456, 8.29, 11.665], [7.857, 6.451, 12.028], [8.889, 0.86, 21.17], [4.966, 9.696, 21.871], [4.894, 5.475, 19.251], [3.692, 2.554, 23.068], [5.165, 6.017, 21.558], [3.79, 9.621, 16.745], [9.196, 7.718, 20.743], [2.869, 5.03, 19.204], [2.542, 4.343, 15.276], [9.784, 5.701, 19.419], [3.962, 6.906, 15.678], [2.585, 7.58, 22.814], [8.08, 7.857, 17.338], [0.797, 4.23, 21.375], [5.059, 2.484, 21.528], [7.519, 0.817, 22.706], [0.127, 6.226, 21.358], [7.706, 2.779, 18.288], [1.244, 9.759, 19.686], [8.046, 0.792, 18.709], [2.345, 4.233, 22.677], [3.146, 9.534, 23.263], [8.739, 3.679, 20.846], [6.826, 6.924, 20.43], [-0.274, 2.428, 21.635], [4.538, 0.653, 18.41], [5.764, 7.965, 22.36], [6.614, 5.804, 23.055], [3.551, 4.137, 21.032], [6.079, 4.202, 21.151], [1.023, 9.281, 17.219], [8.479, 9.338, 22.668], [0.89, 8.175, 21.905], [2.89, 2.529, 16.386], [7.342, 5.295, 18.067], [9.748, 1.289, 15.012], [9.501, 3.795, 18.797], [7.74, 7.439, 22.229], [9.218, 0.686, 17.054], [8.888, 2.487, 23.188], [-0.194, 2.028, 19.36], [1.214, 2.563, 23.24], [1.315, 5.988, 23.119], [0.869, 0.571, 21.7], [3.706, 4.086, 17.577], [8.233, 6.832, 19.018], [0.621, 7.057, 15.839], [1.757, 6.438, 20.15], [9.976, 9.667, 21.106], [3.618, 7.607, 21.156], [9.293, 9.801, 19.196], [4.446, 5.256, 14.808], [5.902, -0.126, 23.446], [5.666, 3.9, 18.194], [6.445, -0.117, 18.145], [3.549, 1.761, 14.683], [4.304, 9.309, 19.449], [2.528, 8.308, 19.542], [0.71, 0.578, 18.099], [0.933, 1.767, 16.232], [7.651, 4.13, 22.553], [2.811, 7.055, 17.999], [6.182, 0.756, 21.141], [8.512, 2.943, 14.762], [1.246, 4.17, 18.326], [6.412, 2.569, 23.036], [9.044, 5.863, 22.565], [3.568, 0.758, 21.192], [3.77, 5.845, 23.077], [2.382, 8.126, 16.148], [2.444, 0.953, 22.839], [2.301, 8.877, 14.315], [1.05, 5.18, 16.499], [2.603, 1.303, 18.115], [4.925, 1.973, 16.913], [7.959, 0.472, 14.08], [9.928, 4.244, 12.85], [5.838, 4.356, 15.989], [7.934, 4.589, 15.93], [3.688, 10.274, 14.66], [9.657, 8.688, 16.421], [0.046, 8.489, 13.014], [5.453, 7.952, 17.51], [7.508, 3.895, 11.467], [0.758, 6.269, 12.216], [5.087, 2.366, 19.429], [10.151, 9.849, 14.865], [6.084, 2.074, 14.557], [9.701, 4.386, 16.859], [4.85, 3.945, 13.145]]}, "run_times": ["melt and quench of 2 cells with the learned potential PET-MAD, 64 runs (162 atoms): 3,182 to 5,678 s each on 4 vCPUs (AMD EPYC, Intel Xeon).", "r²SCAN relaxation, 128 runs (162 atoms): 132 to 921 s each on 16 vCPUs (AMD EPYC, Intel Xeon).", "HSE06 single point, 4 runs (162 atoms): 503 to 770 s each on 16 vCPUs (AMD EPYC)."]}